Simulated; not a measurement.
{"formula": "BaCo2Ge2", "space_group": "I4/mmm", "property": "vacancy", "of": {"defect": "Ba vacancy", "charge": 0}, "method": {"name": "r²SCAN supercell, relaxed in a fixed cell", "program": "dft", "known_error": "In 25 pure metals the vacancy's energy was 0.3 eV from the measured one on average and up to 1.1 eV off; no alloy or metallic compound was checked, and of magnetic compounds only two oxides, whose O vacancies were 0.3 and 0.9 eV too high."}, "notes": ["It is in an antiferromagnetic supercell of 60 atoms that repeats every 11.7 Å.", "In the compound the chemical potential of Ba is at most its element's, and wherever it is lower, the vacancy costs less by as much.", "The remaining notes are on the crystal's structure and ground state.", "r²SCAN puts the magnetic metals Cr, Fe and Co too low in energy beside many of their compounds, so one that has been made can seem unstable, most of all where that element is among its competing phases.", "r²SCAN can give a metal moments that are too large, or that the real one lacks, and can choose the wrong order."], "caution": "The crystal's structure or ground state is in some doubt; see the notes after the results.", "values": {"formation_energy_with_its_atom_put_in_its_element_eV": 3.64, "the_same_with_no_atom_moved_eV": 3.74, "element_as": "bcc Ba (space group Im-3m)", "change_of_net_moment_muB": 0.0}, "structure": {"cell": {"a": 4.107, "c": 11.963}, "sites": [["Ba", "2a", 0, 0, 0], ["Co", "4d", 0, 0.5, 0.25], ["Ge", "4e", 0, 0, 0.3439]], "relaxed_in": "r²SCAN", "starting_structure": "a calculated one from the Materials Project"}, "ground_state": {"method": "r²SCAN", "program": "dft", "energy_above_hull_meV_per_atom": 53, "magnetic_order": "antiferromagnetic"}, "notes_on_the_results": {"notes": ["Relaxing moves the nearest atoms: 10 Ge by 0.01 Å outwards on average; 8 Co by 0.04 Å outwards; 4 Ba by 0.14 Å inwards.", "A learned potential (PET-OMat) gave DFT its first guess, and found no other low minimum by pushing the atoms around this vacancy.", "The remaining notes are on the crystal's structure and ground state.", "In its magnetic order, a distortion strains the crystal by up to 0.6%, which is averaged out in the structure that is given."]}, "run_times": {"this_property": ["The learned potential PET-OMat, relaxations of a supercell with a vacancy (59 atoms, 1 defect position): 52 s on 16 vCPUs (AMD EPYC).", "r²SCAN relaxation in a fixed cell, 2 runs (16 k-points, spin-polarised): 66 s (60 atoms, 4 steps) and 82 s (59 atoms, 3 steps) on 16 vCPUs (AMD EPYC).", "r²SCAN single point, 3 runs (spin-polarised): from 27 s (10 atoms, 750 k-points) to 6.9 min (59 atoms, 5×5×5 k-mesh) on 16 vCPUs (AMD EPYC), summing to 8.7 min.", "r²SCAN single point (10 atoms, 96 k-points, spin-polarised): 22 s on 4 vCPUs (AMD EPYC).", "Together these used 3.2 vCPU-hours.", "Its runs, timed or not, include those on the perfect crystal, but not any shared ones behind its element's energy."]}}